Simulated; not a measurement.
{"series": "Wet etching of Sc(OH)₂(H₂O)–OSi(OH)₃, with 3 further water molecules", "what_changes": "the etchant", "about": "These values are gathered from the members' own records, and the series may have further members that aren't given here. A pair of members is compared in the methods that have both. The methods disagree on it if two put it in opposite orders, each by more than any stated margin, and it's otherwise too close to tell if one is within that margin. Signs are counted likewise. A percentage is null where the mean size is within the margin. Agreement between methods doesn't show that they're right.", "quantities": [{"quantity": "the free-energy barrier at 25 °C, in kJ/mol, as the largest rise from the separate reactants, their complex or an intermediate", "methods_and_checks": ["Each cluster is a free molecule, whose name gives the bond that breaks after a dash, or as atoms 1 and 2 of its SMILES, and one step's rate isn't a film's etch rate. The functionals' values are def2-TZVPD single points by PySCF 2.15.1, in SMD water unless another continuum is named, on B3LYP-D4's structures, which a learned potential proposed, and with B3LYP-D4's vibrations. Any CCSD(T) is Psi4 1.11's DLPNO, with MP2's correction to the basis limit and ωB97M-V's solvation. The separate reactants are the cluster alone, and the etchant with its waters, each at 1 mol/L but for water, which is pure. Every method's barrier is along the path whose top is the lowest found by ωB97M-V, though it may start from a minimum beside that path, and every method's highest free energy is on that same path, which needn't be the lowest by the other methods. These calculations missed their check against measurements. ωB97M-V's barriers are 13 kJ/mol (17%) off on average for molecules in water, and order 49 of 53 clearly different pairs rightly, but its differences are about as far off as the measured ones are large. Against films' etch rates it's 27 kJ/mol (30%) off for Si, Ge and their compounds, and 44 (54%) too low for metals' oxides. It orders only 24 of 35 clear pairs of films rightly, and wrongly makes nitride faster than silica in dilute HF, and Ge slower than Si in H₂O₂.", "A metal starts with at most four neighbours here, fewer than it has in many solids, and so may react far more easily than its film. Its levels include its uptake of water, which is taken to be fast, so they aren't like for like with a nonmetal's. It can take up only the case's own few waters, which it shares with any second metal, so it may still have too few.", {"for": ["OH⁻", "H₃O⁺ (hydrolysis)"], "about": "Water's own path also runs in such a bath, so a barrier above water's doesn't mean that this etchant slows the step."}, {"for": ["HF with H₃O⁺", "HCl"], "about": "The etchant's parts start together, and the cost of bringing them together from a dilute bath is left out."}], "members": [{"member": "water", "note": "Hydrolysis.", "ωB97M-V": 55.0, "PBE0-D3(BJ)": 45.9, "r²SCAN-D4": 47.3, "LC-ωPBE-D3(BJ)": 52.9, "ωB97M-V in C-PCM": 55.0}, {"member": "OH⁻", "note": "Hydrolysis.", "ωB97M-V": 42.0, "PBE0-D3(BJ)": 41.0, "r²SCAN-D4": 36.9, "LC-ωPBE-D3(BJ)": 40.5, "ωB97M-V in C-PCM": 47.3}, {"member": "H₃O⁺ (hydrolysis)", "note": "Hydrolysis.", "ωB97M-V": 59.0, "PBE0-D3(BJ)": 48.1, "r²SCAN-D4": 49.7, "LC-ωPBE-D3(BJ)": 53.9, "ωB97M-V in C-PCM": 64.5}, {"member": "HF", "note": "Binding first.", "ωB97M-V": 54.4, "r²SCAN-D4": 47.4, "LC-ωPBE-D3(BJ)": 51.6, "ωB97M-V in C-PCM": 55.0}, {"member": "F⁻", "note": "Binding first.", "ωB97M-V": 46.6, "PBE0-D3(BJ)": 37.9, "r²SCAN-D4": 37.9, "LC-ωPBE-D3(BJ)": 42.5, "ωB97M-V in C-PCM": 45.6}, {"member": "HF₂⁻", "note": "Binding first.", "ωB97M-V": 46.0, "PBE0-D3(BJ)": 38.2, "r²SCAN-D4": 39.1, "LC-ωPBE-D3(BJ)": 44.2, "ωB97M-V in C-PCM": 41.6}, {"member": "HF with H₃O⁺", "note": "Binding first. Its zero leaves out the coming together of HF and H₃O⁺ from a dilute bath, whose free energy is +21 kJ/mol by ωB97M-V at 1 mol/L, from three waters round each.", "ωB97M-V": 51.7, "PBE0-D3(BJ)": 54.3, "r²SCAN-D4": 49.1, "LC-ωPBE-D3(BJ)": 52.7, "ωB97M-V in C-PCM": 51.2}, {"member": "H₃PO₄", "note": "Binding first.", "ωB97M-V": 52.5, "PBE0-D3(BJ)": 47.3, "r²SCAN-D4": 46.0, "LC-ωPBE-D3(BJ)": 49.9, "ωB97M-V in C-PCM": 53.5}, {"member": "HCl", "note": "Binding first. Its zero leaves out the coming together of Cl⁻ and H₃O⁺ from a dilute bath, whose free energy is +22 kJ/mol by ωB97M-V at 1 mol/L, from three waters round each.", "ωB97M-V": 59.7, "PBE0-D3(BJ)": 50.1, "r²SCAN-D4": 50.9, "LC-ωPBE-D3(BJ)": 53.5, "ωB97M-V in C-PCM": 61.6}, {"member": "H₂O₂, keeping its O–O bond", "note": "Binding first.", "ωB97M-V": 49.5, "PBE0-D3(BJ)": 42.8, "r²SCAN-D4": 48.2, "LC-ωPBE-D3(BJ)": 47.2, "ωB97M-V in C-PCM": 43.4}]}, {"quantity": "the path's highest free energy above the separate reactants at 25 °C, in kJ/mol", "methods_and_checks": ["Each cluster is a free molecule, whose name gives the bond that breaks after a dash, or as atoms 1 and 2 of its SMILES, and one step's rate isn't a film's etch rate. The functionals' values are def2-TZVPD single points by PySCF 2.15.1, in SMD water unless another continuum is named, on B3LYP-D4's structures, which a learned potential proposed, and with B3LYP-D4's vibrations. Any CCSD(T) is Psi4 1.11's DLPNO, with MP2's correction to the basis limit and ωB97M-V's solvation. The separate reactants are the cluster alone, and the etchant with its waters, each at 1 mol/L but for water, which is pure. Every method's barrier is along the path whose top is the lowest found by ωB97M-V, though it may start from a minimum beside that path, and every method's highest free energy is on that same path, which needn't be the lowest by the other methods. These calculations missed their check against measurements. ωB97M-V's barriers are 13 kJ/mol (17%) off on average for molecules in water, and order 49 of 53 clearly different pairs rightly, but its differences are about as far off as the measured ones are large. Against films' etch rates it's 27 kJ/mol (30%) off for Si, Ge and their compounds, and 44 (54%) too low for metals' oxides. It orders only 24 of 35 clear pairs of films rightly, and wrongly makes nitride faster than silica in dilute HF, and Ge slower than Si in H₂O₂.", "A metal starts with at most four neighbours here, fewer than it has in many solids, and so may react far more easily than its film. Its levels include its uptake of water, which is taken to be fast, so they aren't like for like with a nonmetal's. It can take up only the case's own few waters, which it shares with any second metal, so it may still have too few.", {"for": ["OH⁻", "H₃O⁺ (hydrolysis)"], "about": "Water's own path also runs in such a bath, so a barrier above water's doesn't mean that this etchant slows the step."}, {"for": ["HF with H₃O⁺", "HCl"], "about": "The etchant's parts start together, and the cost of bringing them together from a dilute bath is left out."}], "members": [{"member": "water", "ωB97M-V": 3.5, "PBE0-D3(BJ)": 3.2, "r²SCAN-D4": -7.5, "LC-ωPBE-D3(BJ)": 7.2, "ωB97M-V in C-PCM": -5.0}, {"member": "OH⁻", "ωB97M-V": -24.5, "PBE0-D3(BJ)": -21.6, "r²SCAN-D4": -34.4, "LC-ωPBE-D3(BJ)": -17.5, "ωB97M-V in C-PCM": -42.7}, {"member": "H₃O⁺ (hydrolysis)", "ωB97M-V": -23.5, "PBE0-D3(BJ)": -20.4, "r²SCAN-D4": -26.2, "LC-ωPBE-D3(BJ)": -17.2, "ωB97M-V in C-PCM": -35.0}, {"member": "HF", "ωB97M-V": -38.9, "r²SCAN-D4": -44.5, "LC-ωPBE-D3(BJ)": -33.9, "ωB97M-V in C-PCM": -42.7}, {"member": "F⁻", "ωB97M-V": -14.0, "PBE0-D3(BJ)": -10.5, "r²SCAN-D4": -24.9, "LC-ωPBE-D3(BJ)": -5.4, "ωB97M-V in C-PCM": -30.9}, {"member": "HF₂⁻", "ωB97M-V": -38.7, "PBE0-D3(BJ)": -22.6, "r²SCAN-D4": -47.7, "LC-ωPBE-D3(BJ)": -24.5, "ωB97M-V in C-PCM": -48.4}, {"member": "HF with H₃O⁺", "ωB97M-V": -103.0, "PBE0-D3(BJ)": -80.2, "r²SCAN-D4": -91.1, "LC-ωPBE-D3(BJ)": -89.9, "ωB97M-V in C-PCM": -111.6}, {"member": "H₃PO₄", "ωB97M-V": -67.6, "PBE0-D3(BJ)": -58.1, "r²SCAN-D4": -70.1, "LC-ωPBE-D3(BJ)": -64.5, "ωB97M-V in C-PCM": -60.7}, {"member": "HCl", "ωB97M-V": -44.9, "PBE0-D3(BJ)": -38.4, "r²SCAN-D4": -43.4, "LC-ωPBE-D3(BJ)": -41.3, "ωB97M-V in C-PCM": -57.1}, {"member": "H₂O₂, keeping its O–O bond", "ωB97M-V": -11.5, "PBE0-D3(BJ)": -8.3, "r²SCAN-D4": -25.3, "LC-ωPBE-D3(BJ)": -4.2, "ωB97M-V in C-PCM": -22.3}]}, {"quantity": "the free energy of the whole reaction with the neutral reagent, between separate molecules with no explicit water at 25 °C, in kJ/mol", "methods_and_checks": ["Each cluster is a free molecule, whose name gives the bond that breaks after a dash, or as atoms 1 and 2 of its SMILES, and one step's rate isn't a film's etch rate. The functionals' values are def2-TZVPD single points by PySCF 2.15.1, in SMD water unless another continuum is named, on B3LYP-D4's structures, which a learned potential proposed, and with B3LYP-D4's vibrations. Any CCSD(T) is Psi4 1.11's DLPNO, with MP2's correction to the basis limit and ωB97M-V's solvation. The separate reactants are the cluster alone, and the etchant with its waters, each at 1 mol/L but for water, which is pure.", "Against eight measured equilibria, ωB97M-V's net reactions are 28 kJ/mol (109%) too favourable for the four in which HF replaces a borate's OH, and 6 (47%) off on average for the rest.", {"for": ["HF"], "about": "Against the NBS tables (Wagman et al., J. Phys. Chem. Ref. Data 11, Suppl. 2, 1982), ωB97M-V in SMD hydrates a lone HF 14 kJ/mol (43%) too weakly, and a water 4 kJ/mol (16%) too strongly, which by itself makes the side with HF too high."}], "members": [{"member": "water", "ωB97M-V": 18.2, "PBE0-D3(BJ)": 20.3, "r²SCAN-D4": 18.1, "LC-ωPBE-D3(BJ)": 20.1, "CCSD(T)": 21.9, "ωB97M-V in C-PCM": 23.1}, {"member": "HF", "ωB97M-V": -47.8, "PBE0-D3(BJ)": -45.4, "r²SCAN-D4": -49.4, "LC-ωPBE-D3(BJ)": -49.5, "CCSD(T)": -42.9, "ωB97M-V in C-PCM": -39.5}, {"member": "H₃PO₄", "ωB97M-V": -40.0, "PBE0-D3(BJ)": -42.3, "r²SCAN-D4": -41.5, "LC-ωPBE-D3(BJ)": -43.5, "CCSD(T)": -39.7, "ωB97M-V in C-PCM": -28.4}, {"member": "HCl", "ωB97M-V": -52.0, "PBE0-D3(BJ)": -53.0, "r²SCAN-D4": -52.8, "LC-ωPBE-D3(BJ)": -49.2, "CCSD(T)": -51.2, "ωB97M-V in C-PCM": -46.6}, {"member": "H₂O₂, keeping its O–O bond", "ωB97M-V": 5.2, "PBE0-D3(BJ)": 8.5, "r²SCAN-D4": -1.6, "LC-ωPBE-D3(BJ)": 10.4, "CCSD(T)": 5.7, "ωB97M-V in C-PCM": 8.7}], "agreement": {"margin": 4.0, "all methods": {"on_each_member's_sign": {"agree": 4, "disagree": 0, "too_close_to_tell": 1}, "on_each_pair's_order": {"agree": 8, "disagree": 0, "too_close_to_tell": 2}}, "PBE0-D3(BJ) against ωB97M-V": {"on_each_member's_sign": {"agree": 5, "disagree": 0}, "on_each_pair's_order": {"agree": 9, "disagree": 0, "too_close_to_tell": 1}, "mean_difference": 0.9, "mean_absolute_difference_as_percent_of_the_mean_size": 6.8, "mean_absolute_difference_in_changes_between_members_as_percent_of_their_mean_size": 7.5}, "r²SCAN-D4 against ωB97M-V": {"on_each_member's_sign": {"agree": 4, "disagree": 0, "too_close_to_tell": 1}, "on_each_pair's_order": {"agree": 9, "disagree": 0, "too_close_to_tell": 1}, "mean_difference": -2.16, "mean_absolute_difference_as_percent_of_the_mean_size": 6.6, "mean_absolute_difference_in_changes_between_members_as_percent_of_their_mean_size": 7.3}, "LC-ωPBE-D3(BJ) against ωB97M-V": {"on_each_member's_sign": {"agree": 5, "disagree": 0}, "on_each_pair's_order": {"agree": 9, "disagree": 0, "too_close_to_tell": 1}, "mean_difference": 0.94, "mean_absolute_difference_as_percent_of_the_mean_size": 9.3, "mean_absolute_difference_in_changes_between_members_as_percent_of_their_mean_size": 11.3}, "CCSD(T) against ωB97M-V": {"on_each_member's_sign": {"agree": 5, "disagree": 0}, "on_each_pair's_order": {"agree": 9, "disagree": 0, "too_close_to_tell": 1}, "mean_difference": 2.04, "mean_absolute_difference_as_percent_of_the_mean_size": 6.2, "mean_absolute_difference_in_changes_between_members_as_percent_of_their_mean_size": 6.4}, "ωB97M-V in C-PCM against ωB97M-V": {"on_each_member's_sign": {"agree": 5, "disagree": 0}, "on_each_pair's_order": {"agree": 10, "disagree": 0}, "mean_difference": 6.74, "mean_absolute_difference_as_percent_of_the_mean_size": 20.6, "mean_absolute_difference_in_changes_between_members_as_percent_of_their_mean_size": 10.1}}}]}